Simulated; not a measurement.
{"formula": "InGaAs2", "space_group": "P-4m2", "property": "point defect", "of": {"defect": "interstitial H"}, "method": {"name": "DD-RSH-CAM supercell at one k-point, with the atoms held where r²SCAN+rVV10 left them after a search in PBEsol, and corrected for its size", "program": "VASP 6.6.1, with our DFT code for the band gap and the permittivities, and pydefect 0.10.1 for the correction", "known_error": "Hydrogen's levels were 0.13 eV from measured ones on average in eight semiconductors."}, "notes": ["A shallow level's depth isn't the hybrid's own, since the model takes its mass and permittivity from the study in r²SCAN."], "caution": "Some of these results are doubtful; see the notes after them.", "structure": {"cell": {"a": 4.136, "c": 5.898}, "sites": [["In", "1a", 0, 0, 0], ["Ga", "1c", 0.5, 0.5, 0.5], ["As", "2g", 0, 0.5, 0.2702]], "relaxed_in": "r²SCAN+rVV10", "starting_structure": "a calculated one from the Materials Project"}, "values": {"host_band_gap_eV": 0.8, "stable_charges": [1, 0], "transition_levels": [{"charges": "+1/0", "above_valence_band_eV": 0.8, "below_conduction_band_eV": 0.0, "kind": "shallow donor"}]}, "ground_state": {"method": "r²SCAN+rVV10", "program": "our DFT code", "energy_above_hull_meV_per_atom": 23, "magnetic_order": "none"}, "notes_on_the_results": {"notes": ["Charges from +1 to −1 were calculated, in a supercell of 48 atoms whose images lie 11.0 Å apart. There, at one mean-value k-point, away from Γ, VASP relaxed eleven defect structures with PBEsol, and then, with r²SCAN+rVV10, the best at each charge that the defect held. A relaxation stops, often at its first step in the second functional, once it is predicted to gain under 4 meV more in the first or 8 meV in the second, and that gain is counted. One that runs out of steps may have up to 50 meV left. The size correction (after Kumagai and Oba) uses a static permittivity of 14.7 to 15.3 by axis. Across a direct gap of only 0.37 eV that permittivity may be too large, and so the correction too small.", "VASP then ran DD-RSH-CAM on three of the defect's structures and on the perfect cell, with the atoms held. Those are the states that were stable in r²SCAN or might become so, and the hybrid hasn't tested any other charge. The valence-band top is the perfect cell's highest level, moved by r²SCAN's step from its k-point to the true top, and the gap of 0.8 eV is DD-RSH-CAM's by our DFT code. DD-RSH-CAM's share of exact exchange falls from 100% at short range to 8% at long range, which is the inverse of the crystal's electronic permittivity, and is half way between at 0.4 Å.", "As the Fermi level rises through the gap, the defect's charge goes from +1 to 0. (+1/0) is shallow: no deeper state of its electron was found, and a hydrogen-like model with a calculated band mass of 0.058 free-electron masses binds it by under 0.01 eV. No negative state was found to be stable in the gap (though the crossing (+1/−1) lies only 0.06 eV inside the conduction band).", "Counting from the valence-band top, the study from r²SCAN+rVV10's energies, in HSE06's gap of 0.7 eV, has (+1/−1) at 0.68 eV. That puts (+1/−1) 0.02 eV below HSE06's conduction-band bottom.", "At a charge of +1, it has 1 As at 1.49 Å.", "Only its likeliest places were calculated, so a lower one may have been missed. With so narrow a gap in r²SCAN the bands are far from parabolic, so the band mass is rough, and so is a shallow level's depth. Only the nearest neighbours are listed, so longer bonds may be left out.", "The remaining notes are on the crystal's structure and ground state.", "Another structure of this formula, one from Alexandria in space group I-42d, lies 15 meV per atom below the crystal.", "In r²SCAN+rVV10, a gap as narrow as this crystal's is often half the real one, or less."]}, "run_times": {"this_property": ["Our DFT code, r²SCAN DFPT permittivity and Born charges with their ground state (4 atoms, 392 k-points, further k-points of its own for the field's response): 67 s on 4 vCPUs (AMD EPYC).", "Our DFT code, RPA@r²SCAN dielectric matrix at one q-point with its ground state (4 atoms, 4 k-points, 905 empty bands, 150 eV screening cutoff): 5 s on 16 vCPUs (AMD EPYC).", "Our DFT code, DD-RSH-CAM single point (4 atoms, 245 k-points): 20 s on 16 vCPUs (AMD EPYC).", "Our DFT code, DD-RSH-CAM's screened stand-in single point with band energies (4 atoms, 245 k-points, bands at 1 k-point): 24 s on 16 vCPUs (AMD EPYC).", "Our DFT code, r²SCAN single point, 2 runs (4 atoms): 5 s (96 k-points) and 10 s (392 k-points) on 4 vCPUs (AMD EPYC).", "Our DFT code, r²SCAN single point with band energies, 4 runs (4 atoms): from 6 s (216 k-points, bands at 3 k-points) to 14 s (216 k-points, bands at 138 k-points) on 4 vCPUs (AMD EPYC), summing to 34 s.", "Our DFT code, HSE06 single point with band energies (4 atoms, 245 k-points, bands at 1 k-point): 33 s on 16 vCPUs (AMD EPYC).", "Our DFT code, r²SCAN DFPT Γ-point phonons, permittivity and Born charges with their ground state (4 atoms, 392 k-points, further k-points of its own for the field's response): 38 s on 16 vCPUs (AMD EPYC).", "pydefect, finite-size charge corrections, 13 runs: 2 to 3 s each on 4 vCPUs, summing to 31 s.", "Its runs, timed or not, include those on the perfect crystal, and the semilocal search for the defect's structures."]}}